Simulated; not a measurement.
{"formula": "Cu2ZnGeTe3S", "space_group": "Cm", "property": "point defect", "of": {"defect": "Mg on Cu's site"}, "method": {"name": "r²SCAN+rVV10 supercell at one k-point, searched from several starting structures in PBEsol, corrected for its size, and set against HSE06's band edges", "program": "VASP 6.6.1, with our DFT code for the band edges and the permittivity, and pydefect 0.10.1 for the correction", "known_error": "Twenty donors' levels were 0.15 eV from measured ones on average, but the seven deeper than 0.1 eV were 0.4 off and the worst 1.4; formation energies were 0.5 eV off for Schottky and Frenkel pairs, nearly all in halides, and a like calculation of neutral oxygen vacancies was 0.8 eV off; those tests had no host whose gap r²SCAN closes."}, "notes": ["Charges from +1 to −1 were calculated, in a supercell of 48 atoms whose images lie 10.9 Å apart. There, at one mean-value k-point, away from Γ, VASP relaxed ten defect structures with PBEsol, and then, with r²SCAN+rVV10, the best at each charge that the defect held. A relaxation stops, often at its first step in the second functional, once it is predicted to gain under 4 meV more in the first or 8 meV in the second, and that gain is counted. One that runs out of steps may have up to 50 meV left. The size correction (after Kumagai and Oba) uses a static permittivity of 10.8 to 11.8 by axis, from our DFT code's perturbation theory with r²SCAN. That functional gives this crystal next to no gap, so the permittivity is a rough one, from a coarse k-mesh that avoids the points of high symmetry, and with the response to a field in HSE06.", "The remaining notes are on the crystal's structure and ground state.", "r²SCAN+rVV10 puts Cu's and Ag's filled d levels too high, so such a compound's gap is typically 0.6 to 1.1 eV too narrow, and can close."], "caution": "Some of these results are doubtful; see the notes after them.", "structure": {"cell": {"a": 8.185, "b": 8.263, "c": 7.051, "beta": 124.96}, "sites": [["Cu", "4b", 0, 0.2235, 0], ["Zn", "2a", 0.4655, 0, 0.4591], ["Ge", "2a", 0.0059, 0, 0.4673], ["Te", "2a", 0.613, 0, 0.2034], ["Te", "4b", 0.1221, 0.2503, 0.7407], ["S", "2a", 0.112, 0, 0.2246]], "relaxed_in": "r²SCAN+rVV10", "starting_structure": "a calculated one from the Open Quantum Materials Database"}, "values": {"host_band_gap_eV": 0.49, "stable_charges": [1, 0], "transition_levels": [{"charges": "+1/0", "above_valence_band_eV": 0.47, "below_conduction_band_eV": 0.02, "kind": "shallow donor"}], "formation_energy_with_fermi_level_at_valence_band_top_eV": {"+1": 0.68, "0": 1.15}, "formation_energy_with_fermi_level_in_mid_gap_eV": 0.93, "growth_for_these_energies": {"favours_the_defect": "most", "chemical_potentials_from_elements_at_0_K_eV": {"Mg": -2.52, "Cu": -0.27}, "in_equilibrium_with": ["the phases into which the crystal would decompose, in its place", "solid GeTe from Alexandria", "solid ZnS from the Materials Project", "solid Cu₃GeTe₄ (structure by analogy)", "solid MgS from the Materials Project", "solid ZnTe from the Materials Project"]}}, "ground_state": {"method": "r²SCAN+rVV10", "program": "our DFT code", "energy_above_hull_meV_per_atom": 61, "magnetic_order": "none"}, "notes_on_the_results": {"notes": ["Aligned by the mean electrostatic potential, HSE06's valence-band top lies 0.41 eV below r²SCAN+rVV10's, and its conduction-band bottom 0.11 eV above r²SCAN+rVV10's, whose bands overlap by 0.03 eV with the supercell's settings. Since its bands meet or nearly do, r²SCAN+rVV10's edges needn't be the same states as HSE06's, so whatever rests on them is rough. Spin–orbit coupling is left out, and may narrow that gap by up to a few tenths of an eV. Unless it is said below, a deep level stays put while those edges move, so its depth changes by that edge's shift.", "The level (+1/0) is shallow: no deeper state of its electron was found by a search that began in PBEsol, and a hydrogen-like model with a calculated band mass of 0.23 free-electron masses binds it by roughly 0.024 eV.", "At a charge of +1, it has 1 S at 2.41 Å and 3 Te at 2.69 to 2.74 Å, where Cu had 1 S at 2.26 Å and 3 Te at 2.54 to 2.57 Å.", "These energies put the crystal 61 meV per atom above its competing phases of other formulas, so it is taken as level with them, which narrows the chemical potentials' range or fixes them.", "At a charge of −1 the extra electrons spread widely from each of the search's usual starting structures that settled in PBEsol, whose conduction band lies too low. So four distorted starting structures were relaxed again at a k-point where that band lies 0.20 eV higher. None gave a settled structure with those electrons localised in the gap. A DX centre isn't ruled out.", "No growth is in equilibrium with so unstable a crystal. Its own atoms' chemical potentials are on average 0.06 eV higher than those that are used, and one element's may be many times that, which would shift the formation energies, but not the levels.", "With so narrow a gap in r²SCAN the bands are far from parabolic, so the band mass is rough, and so is a shallow level's depth. Only the nearest neighbours are listed, so longer bonds may be left out."]}, "run_times": {"this_property": ["Our DFT code, r²SCAN single point, 2 runs (8 atoms): 25 s (60 k-points) and 35 s (200 k-points) on 4 vCPUs (Intel Xeon).", "Our DFT code, r²SCAN single point with band energies, 4 runs (8 atoms): from 14 s (100 k-points, bands at 4 k-points) to 1.8 min (128 k-points, bands at 1,053 k-points) on 4 vCPUs (Intel Xeon), summing to 3.5 min.", "Our DFT code, HSE06 single point with band energies, 2 runs (8 atoms, 75 k-points): 76 s (bands at 5 k-points) and 1.9 min (bands at 3 k-points) on 16 vCPUs (AMD EPYC).", "Our DFT code, HSE06 single point (8 atoms, 75 k-points): 72 s on 16 vCPUs (AMD EPYC).", "Our DFT code, r²SCAN DFPT permittivity and Born charges with their ground state, stopped by an error (8 atoms, 45 k-points): 2.6 min on 16 vCPUs (AMD EPYC).", "Our DFT code, HSE06 DFPT permittivity and Born charges with their ground state (8 atoms, 45 k-points): 14 min on 16 vCPUs (AMD EPYC).", "Our DFT code, r²SCAN DFPT Γ-point phonons with their ground state (8 atoms, 45 k-points): 30 min on 4 vCPUs (AMD EPYC 9R45).", "pydefect, finite-size charge corrections, 9 runs: 2 s each on 4 vCPUs, summing to 18 s.", "Its runs, timed or not, include those on the perfect crystal, and any on an element, but not those behind its hull of competing phases."]}}